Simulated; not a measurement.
{"formula": "TbInO3", "space_group": "P6_3cm", "property": "the gap in a hybrid whose share of exact exchange follows the crystal's screening", "method": {"name": "a dielectric-dependent hybrid, starting from the crystal as relaxed in r²SCAN", "program": "dft", "run_in": "DD-r²SCANH", "in_general": "DD-r²SCANH is r²SCAN with a share 1/ε∞ of exact exchange at every range. Elements beyond Ni bring spin–orbit coupling, except beside some lanthanides. Zero-point motion, narrowing wide gaps by up to 1 eV, is omitted. Allowing for both, over 39 solids (Riemelmoser et al., 2026, Nat. Commun. 17, 8323) its mean error was 0.1 eV for gaps under 4.5 eV and 0.4 above. HSE06 rivals it only below 2 eV. The DFT code gives the permittivity and the levels, and our own scripts find the band edges among them.", "caveats": ["This hybrid has no fitted number, but its authors chose r²SCAN as its base by agreement with measured band gaps, and this crystal may have been among those compared.", "Our PAW files hold the 4f electrons of Tb in the core, as those of a trivalent ion, so its 4f moments and levels are left out unless a method treats that shell by name."]}, "notes": ["The DFT code calculated the crystal as relaxed in r²SCAN, with no atom moved, in the dielectric-dependent hybrid DD-r²SCANH, which here is r²SCAN with 24.4% exact exchange at every range.", "The 4f electrons of Tb are held in the core, so this is the gap between the other bands, and any 4f level inside it is missed. The hybrid's stated error wasn't measured on such crystals.", "The DFT code can't include spin–orbit coupling with that core."], "structure": {"cell": {"a": 6.312, "c": 12.279}, "sites": [["Tb", "2a", 0, 0, 0], ["Tb", "4b", "1/3", "2/3", 0.0374], ["In", "6c", 0.3335, 0, 0.2712], ["O", "2a", 0, 0, 0.3027], ["O", "4b", "1/3", "2/3", 0.2429], ["O", "6c", 0.3053, 0, 0.1004], ["O", "6c", 0.3626, 0, 0.4402]], "relaxed_in": "r²SCAN", "starting_structure": "a measured one from the Crystallography Open Database"}, "values": {"band_gap_by_DD-r²SCANH_in_eV": 4.48, "excess_of_the_least_direct_gap_over_the_band_gap_by_DD-r²SCANH_in_eV": 0.26, "electronic_permittivity_by_r²SCAN": 4.1}, "notes_on_the_results": {"notes": ["That share is the inverse of the electronic permittivity, which by perturbation theory in r²SCAN is 4.10, the mean of the principal values 4.07, 4.07 and 4.18.", "Band gap in DD-r²SCANH, without spin–orbit coupling: 4.48 eV, indirect, from a point near k = (0.38, 0, 0) to Γ. The least direct gap is 4.74 eV, at Γ. Here k is in the reciprocal axes of the conventional cell."]}, "run_times": {"this_calculation": ["r²SCAN DFPT permittivity and Born charges with their ground state (30 atoms, 75 k-points, 144-point k-mesh for the field's response in a reduced basis): 3.6 min on 16 vCPUs (AMD EPYC).", "r²SCAN-based global hybrid single point with band energies (30 atoms, 32 k-points, bands at 3 k-points): 3.0 min on 16 vCPUs (AMD EPYC).", "Together these used 1.7 vCPU-hours."]}}